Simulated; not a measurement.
{"material": "amorphous Ge₂₀Sb₂₀Sn₁₃S₄₇", "family": "selector and phase-change alloys", "design": {"base": "S", "second": "Sn", "second_percent": 13, "third": "Sb", "third_percent": 20, "fourth": "Ge", "fourth_percent": 20}, "nominal_atomic_percent": {"Ge": 20.0, "S": 47.0, "Sb": 20.0, "Sn": 13.0}, "method": "One cell of this glass, which learned potentials quenched from the melt and DFT then relaxed. One cell's values scatter about the glass's. The melts were cooled under a load, which was chosen to bring six trial glasses near their measured densities. So fast a quench leaves more disorder than a real glass has, and the composition may really crystallise or unmix. VASP then calculated the cells in r²SCAN+rVV10 at one k-point, without spin. A cell counts as relaxed if no force is over 0.15 eV/Å. A learned potential proposes how the ions follow a strain or a field, and directions in which it slides are pinned. That can leave one cell's modulus a fifth too high. The moduli are Voigt's averages, an upper bound. Neighbours are counted within 0.4 Å of the sum of their covalent radii but not across four-membered rings, and their means are over the atoms. The mean bond length averages each kind of bond's median. The formation energy is from the elements' crystals and molecules, whose runs had their own cutoff and k-meshes, with no correction. The electrons' responses are plain r²SCAN's. The spectrum is of independent electrons on a finer mesh, with the empty bands raised by HSE06's shift. Tauc's line is fitted where α is 100,000 to 400,000 per cm. The index is at 1550 nm, from that spectrum alone. The index leaves out the defects' absorption, below the Tauc gap or under 0.25 eV in r²SCAN. A nearly gapless cell's index can be a fifth from the others'.", "check_against_measurements": {"summary": "Against measurements on chalcogenide films and glasses, this method's mean error, and its root-mean-square error in a change, were: density 3% low and 4% (32 cases, and 1 with no value); Young's modulus 14% low and 20% (32 cases); index 7% high and 11% (18 cases); dielectric constant κ 4% high and 24% (8 cases, and 2 with no value); Tauc gap 22% low and 29% (27 cases). Over amorphous materials of all sorts, they were 1% high and 2% for 50 bond lengths, and 1% high and 13% for 53 coordination numbers. Between like materials the Tauc gap did no better than predicting no change. There were too few cases to judge dielectric constant κ. No formation energy or thermal conductivity was compared.", "properties": {"density": {"bar": "met", "least_change_taken_as_resolved": "10%"}, "Young's modulus": {"bar": "missed, with an error in a change of 20%, against a bar of 13% and 44% for predicting no change", "least_change_taken_as_resolved": "22%"}, "refractive index": {"bar": "missed, with an error in a change of 11%, against a bar of 3.5% and 22% for predicting no change", "least_change_taken_as_resolved": "13%"}, "mean bond length": {"bar": "missed, with an error in a change of 2.7% among films, against a bar of 2% and 22% for predicting no change", "least_change_taken_as_resolved": "4%"}, "mean coordination number": {"bar": "missed, with an error in a change of 13% (15% among films), against a bar of 10% and 69% for predicting no change", "least_change_taken_as_resolved": "17%"}}, "failed": {"Tauc gap, between like materials": "an error in a change of 29%, against a bar of 9% and 24% for predicting no change"}}, "atoms_in_the_cell": {"Ge": 20, "S": 47, "Sb": 20, "Sn": 13}, "density_g_per_cm3": 4.413, "youngs_modulus_gpa": 30.491, "mean_coordination": 2.8, "mean_bond_length_angstrom": 2.523, "formation_energy_ev_per_atom": -0.211, "static_dielectric_constant": 22.945, "refractive_index": 3.393, "tauc_gap_ev": 0.99, "bulk_modulus_gpa": 20.727, "shear_modulus_gpa": 12.149, "electronic_dielectric_constant": 10.656, "hse06_gap_between_levels_at_gamma_ev": 1.203, "failures": [], "structure_from_the_learned_potential": {"cubic_cell_side_angstrom": 13.748, "positions_angstrom": {"Ge": [[0.821, 7.283, 7.358], [11.385, 6.131, 7.768], [4.367, 12.29, 0.163], [7.659, 13.246, 5.848], [7.991, 3.211, 11.614], [4.831, 7.524, 2.213], [6.953, 6.074, 5.002], [4.544, 4.135, 11.121], [11.765, 12.672, 10.232], [12.676, 11.967, 1.412], [7.153, 1.12, 0.341], [9.725, 0.368, 13.596], [10.388, 3.871, 12.309], [6.781, 5.217, 10.678], [5.511, 11.755, 3.462], [0.814, 0.697, 8.834], [6.399, 6.138, 8.381], [11.278, 8.981, 1.709], [9.283, 2.756, 6.14], [6.474, 4.066, 2.493]], "S": [[6.365, 5.192, 0.475], [6.551, 12.67, 13.584], [1.068, 11.767, 1.177], [12.358, 0.443, 8.437], [4.124, 7.831, 11.218], [6.975, 10.409, 10.792], [7.381, 8.167, 8.083], [1.09, 5.928, 12.838], [1.5, 1.499, 6.831], [12.019, 0.212, 2.199], [9.298, 0.505, 7.115], [3.19, 0.415, 0.158], [8.334, 5.029, 3.508], [11.851, 10.657, 3.068], [12.879, 4.515, 7.196], [1.591, 12.348, 9.043], [7.023, 8.506, 2.655], [11.744, 11.692, 13.186], [10.072, 5.441, 9.379], [10.21, 6.625, 6.008], [4.16, 10.837, 1.865], [9.562, 9.26, 0.331], [3.588, 11.194, 12.163], [1.399, 11.792, 5.087], [7.983, 0.785, 2.622], [10.567, 2.547, 0.453], [6.383, 12.113, 7.297], [3.665, 8.512, 4.134], [5.039, 5.563, 3.762], [7.025, 4.698, 6.764], [10.209, 0.524, 11.232], [12.425, 8.05, 8.331], [8.912, 11.678, 4.9], [0.685, 3.191, 1.38], [13.726, 7.847, 5.139], [10.609, 7.326, 2.97], [0.741, 9.674, 11.301], [2.015, 9.245, 7.715], [4.324, 6.727, 7.81], [10.105, 11.539, 8.917], [11.203, 2.356, 4.652], [7.553, 7.09, 11.798], [12.472, 3.355, 11.41], [13.116, 8.48, 0.609], [10.978, 5.892, 13.105], [8.089, 2.549, 9.383], [1.953, 6.536, 2.317]], "Sb": [[4.725, 1.982, 1.309], [13.046, 0.527, 4.478], [1.065, 2.833, 3.844], [5.953, 8.944, 12.447], [6.589, 1.588, 4.575], [4.01, 4.487, 13.727], [2.226, 4.562, 9.781], [4.073, 13.178, 7.004], [2.972, 3.519, 7.169], [5.075, 10.067, 5.576], [1.822, 1.968, 10.958], [12.47, 4.495, 4.72], [10.447, 3.048, 8.665], [8.735, 7.053, 1.346], [0.464, 11.052, 7.223], [13.641, 5.748, 1.211], [4.097, 0.169, 4.206], [4.695, 1.476, 10.701], [5.204, 1.894, 7.892], [7.613, 8.664, 5.231]], "Sn": [[12.983, 1.665, 13.525], [0.987, 12.097, 12.184], [4.67, 9.122, 8.832], [12.837, 5.926, 11.229], [8.204, 13.517, 9.681], [11.048, 12.276, 6.573], [11.465, 8.836, 5.935], [2.383, 8.73, 13.044], [8.043, 11.922, 2.295], [1.2, 9.768, 3.332], [8.884, 8.804, 10.169], [2.359, 6.261, 4.797], [12.063, 9.254, 12.108]]}}, "structure_relaxed_by_dft": {"cubic_cell_side_angstrom": 13.77, "positions_angstrom": {"Ge": [[0.824, 7.265, 7.267], [11.426, 6.066, 7.7], [4.383, 12.335, 0.128], [7.778, 13.294, 5.867], [8.008, 3.205, 11.523], [4.744, 7.586, 2.248], [6.86, 6.061, 5.028], [4.58, 4.202, 11.123], [11.716, 12.556, 10.325], [12.751, 11.979, 1.447], [7.151, 1.191, 0.352], [9.766, 0.376, 13.681], [10.43, 3.829, 12.344], [6.824, 5.292, 10.669], [5.578, 11.834, 3.407], [0.821, 0.722, 8.894], [6.413, 6.261, 8.394], [11.239, 9.019, 1.691], [9.427, 2.676, 6.292], [6.442, 4.046, 2.547]], "S": [[6.455, 5.104, 0.497], [6.554, 12.771, 13.551], [1.108, 11.693, 1.161], [12.44, 0.208, 8.422], [4.084, 7.84, 11.159], [6.982, 10.441, 10.86], [7.442, 8.251, 8.075], [1.107, 6.101, 12.753], [1.415, 1.658, 6.914], [12.152, 0.215, 2.236], [9.485, 0.381, 7.128], [3.151, 0.431, 0.148], [8.296, 5.041, 3.561], [11.863, 10.663, 3.076], [12.96, 4.505, 7.033], [1.795, 12.468, 9.089], [7.005, 8.54, 2.665], [11.714, 11.753, 13.284], [10.255, 5.35, 9.417], [10.114, 6.426, 6.015], [4.186, 10.902, 1.849], [9.502, 9.283, 0.345], [3.599, 11.27, 12.131], [1.097, 11.783, 5.239], [8.014, 0.861, 2.644], [10.616, 2.577, 0.513], [6.489, 12.118, 7.284], [3.704, 8.526, 4.192], [4.972, 5.556, 3.753], [6.959, 4.728, 6.826], [10.258, 0.533, 11.344], [12.364, 8.042, 8.22], [8.951, 11.714, 4.792], [0.889, 3.346, 1.332], [13.697, 7.764, 5.059], [10.597, 7.373, 3.002], [0.711, 9.727, 11.274], [2.049, 9.243, 7.621], [4.342, 6.828, 7.786], [9.948, 11.511, 9.197], [11.129, 2.243, 4.654], [7.542, 7.117, 11.882], [12.599, 3.416, 11.519], [13.067, 8.532, 0.555], [10.9, 5.895, 13.13], [8.259, 2.499, 9.324], [1.929, 6.756, 2.282]], "Sb": [[4.675, 1.977, 1.319], [12.884, 0.392, 4.66], [1.082, 3.104, 3.836], [5.888, 8.942, 12.435], [6.682, 1.658, 4.63], [4.069, 4.531, 13.748], [2.283, 4.638, 9.741], [4.149, 13.069, 7.02], [3.096, 3.458, 7.229], [5.115, 10.096, 5.489], [1.79, 2.106, 11.009], [12.366, 4.454, 4.595], [10.652, 2.924, 8.765], [8.688, 7.055, 1.401], [0.424, 11.067, 7.49], [13.731, 5.812, 1.139], [4.203, 0.258, 4.246], [4.68, 1.509, 10.835], [5.24, 1.747, 8.028], [7.616, 8.64, 5.199]], "Sn": [[13.077, 1.72, 13.653], [1.049, 12.137, 12.231], [4.571, 9.199, 8.779], [12.699, 6.039, 11.236], [8.228, 13.394, 9.846], [11.152, 12.229, 6.187], [11.316, 8.696, 5.757], [2.313, 8.674, 13.009], [8.115, 12.031, 2.221], [1.228, 9.642, 3.468], [8.953, 8.935, 10.215], [2.059, 5.864, 4.68], [12.066, 9.399, 12.075]]}}, "run_times": ["melt and quench on a learned NEP in LAMMPS, and an anneal on PET-MAD-S 1.6, 6 runs (100 atoms): 865 to 915 s each on 4 vCPUs (Intel Xeon).", "r²SCAN+rVV10 relaxation in VASP, 6 runs (100 atoms): 607 to 2,841 s each on 16 vCPUs (AMD EPYC, Intel Xeon).", "r²SCAN response to a field in VASP, 4 runs (100 atoms): 2,411 to 5,548 s each on 16 vCPUs (AMD EPYC, Intel Xeon).", "r²SCAN+rVV10 force constants in VASP, 4 runs (100 atoms): 430 to 770 s each on 16 vCPUs (AMD EPYC, Intel Xeon).", "r²SCAN+rVV10 elastic constants in VASP, 6 runs (100 atoms): 503 to 1,219 s each on 16 vCPUs (AMD EPYC, Intel Xeon).", "HSE06 levels in VASP, 4 runs (100 atoms): 139 to 270 s each on 16 vCPUs (AMD EPYC, Intel Xeon).", "r²SCAN optical spectrum in VASP, 4 runs (100 atoms): 383 to 882 s each on 16 vCPUs (AMD EPYC, Intel Xeon)."]}